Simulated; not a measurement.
{"material": "amorphous Ge₂₂Sb₁₀Se₃₉Te₂₉", "nominal_atomic_percent": {"Ge": 22.0, "Sb": 10.0, "Se": 39.0, "Te": 29.0}, "how_its_cells_were_made": "A learned potential (a NEP) cooled 6 melts of about 100 atoms (starting temperature 1200 K) at 0.7 K/ps, under 0.3 GPa, and another, PET-MAD, annealed them. VASP, in r²SCAN+rVV10 without spin, then relaxed each glass's atoms and volume at 0 K. The melts were cooled under a load, which was chosen to bring six trial glasses near their measured densities. So fast a quench leaves more disorder than a real glass has, and the composition may really crystallise or unmix.", "cell": "Number 1 of 6. One cell's values scatter about the glass's.", "atoms_in_the_cell": {"Ge": 22, "Sb": 10, "Se": 39, "Te": 29}, "structure": {"method": "A learned potential's quench, last relaxed in r²SCAN+rVV10 by our DFT code.", "cubic_cell_side_angstrom": 14.829, "positions_angstrom": {"Ge": [[6.53, 6.05, 14.4], [4.87, 13.43, 3.0], [2.17, 0.23, 3.18], [3.81, 4.6, 3.75], [2.31, 2.82, 10.23], [4.25, 9.01, 6.96], [6.17, 3.57, 5.53], [8.73, 2.69, 10.92], [8.86, 11.58, 8.94], [5.71, 2.94, 12.73], [3.78, 10.96, 14.6], [1.02, 5.2, 2.5], [10.53, 11.03, 11.51], [5.22, 12.24, 8.67], [14.45, 10.24, 12.51], [12.14, 3.11, 12.81], [8.68, 1.24, 4.38], [12.78, 4.81, 1.32], [2.92, 14.24, 8.97], [9.81, 13.54, 2.88], [0.59, 8.83, 7.66], [2.84, 6.57, 9.38]], "Sb": [[7.64, 7.82, 6.74], [9.89, 4.43, 6.7], [3.27, 7.84, 12.93], [13.52, 5.82, 8.92], [8.76, 8.58, 14.01], [12.9, 13.29, 13.75], [0.81, 11.27, 1.58], [13.81, 13.67, 2.88], [11.49, 8.48, 6.66], [7.06, 10.67, 2.93]], "Se": [[3.81, 3.47, 5.85], [7.22, 4.89, 7.21], [2.71, 9.44, 1.26], [2.67, 3.53, 1.97], [14.48, 6.93, 6.6], [3.95, 13.34, 7.0], [13.83, 12.45, 11.53], [3.98, 6.71, 7.33], [3.97, 1.56, 9.12], [7.65, 7.38, 1.22], [9.57, 11.21, 2.49], [11.66, 14.43, 1.67], [4.2, 6.31, 14.79], [6.44, 12.59, 4.56], [6.62, 3.77, 10.69], [10.69, 5.84, 1.51], [6.75, 1.28, 5.74], [6.89, 3.73, 14.68], [1.37, 8.34, 9.88], [12.56, 2.68, 0.27], [9.73, 3.3, 4.22], [4.39, 0.89, 2.61], [5.71, 8.61, 5.09], [2.23, 10.09, 6.43], [4.5, 6.53, 11.04], [1.61, 4.62, 8.78], [0.53, 0.46, 1.49], [2.73, 12.73, 3.68], [10.97, 12.45, 9.63], [7.45, 6.97, 12.42], [10.0, 14.2, 5.16], [0.61, 14.34, 8.86], [7.34, 13.34, 8.58], [2.45, 6.55, 3.86], [3.84, 12.69, 10.55], [5.55, 9.87, 8.76], [5.03, 9.74, 12.99], [6.18, 4.65, 3.42], [8.39, 10.18, 10.8]], "Te": [[10.65, 6.81, 8.83], [1.36, 1.32, 5.41], [10.21, 12.28, 13.71], [5.68, 0.37, 12.65], [9.22, 10.38, 6.63], [2.63, 0.9, 13.47], [9.51, 7.13, 4.76], [11.29, 7.33, 14.21], [12.09, 8.97, 11.65], [0.06, 1.52, 10.68], [8.53, 0.58, 12.42], [2.04, 12.57, 13.73], [11.75, 0.7, 11.92], [13.48, 10.31, 8.49], [8.11, 0.44, 1.94], [13.11, 3.67, 7.11], [14.76, 6.34, 0.45], [12.23, 1.85, 9.11], [5.88, 12.35, 0.79], [3.05, 3.54, 12.7], [12.52, 11.09, 4.6], [13.68, 12.57, 6.7], [13.53, 0.49, 5.22], [13.32, 10.54, 0.17], [14.51, 9.46, 3.67], [9.37, 1.96, 8.37], [13.75, 4.22, 3.64], [10.12, 4.58, 12.09], [14.24, 4.23, 11.81]]}}, "density": {"method": "The volume that VASP's r²SCAN+rVV10 gave after the learned potential's quench.", "known_error": "It was about 4% under the measured density in 32 chalcogenide glasses and films.", "g_per_cm3": 4.89}, "thermal_conductivity": {"method": "Calculated by the harmonic theory of Allen and Feldman, in r²SCAN+rVV10 without spin, by our plane-wave PAW DFT code. That relaxed the cell's atoms again at its volume, to 0.003 eV/Å, and found its force constants by perturbation theory, at 300 eV and Γ. They were interpolated to 4×4×4 wavevectors, with the long-ranged forces of the Born charges. A mode's diffusivity sums its couplings to the others by the heat flux, and we gave that sum's delta function a Gaussian's standard deviation of 0.34 meV, which is four spacings of the lower half of the modes. The modes have Bose–Einstein statistics, and the structure is frozen at every temperature. Anharmonicity, the long free paths of sound waves, any electrons' heat and a film's interfaces are left out.", "known_error": "It usually reads low, and it failed its check on changes. For about 35 chalcogenide glasses and films at room temperature, it gave a median of about 0.75 of the measured value, and 0.6 to 1.15 for eight in ten. Most bulk selenides read about 0.7, as did Ge₂Sb₂Te₅, the best-measured film, while one laboratory's films and two Te-rich glasses mostly read high. It followed the changes among bulk Ge–Ga–Se glasses, but among like tellurides it did worse than assuming none. Other temperatures are unchecked, and many such glasses soften or crystallise below 600 K.", "at_300_k_w_per_m_k": 0.139, "along_x_y_and_z_at_300_k_w_per_m_k": [0.178, 0.134, 0.106], "by_temperature_w_per_m_k": {"100 K": 0.129, "150 K": 0.135, "200 K": 0.137, "250 K": 0.139, "300 K": 0.139, "400 K": 0.14, "500 K": 0.14, "600 K": 0.141}}, "dielectric_response": {"method": "Perturbation theory in r²SCAN+rVV10 by our DFT code, on one shifted k-point, with the ions' part from the harmonic modes at Γ. One soft mode can dominate that part in a cell.", "known_error": "These weren't checked against measurements, and defect levels in a quenched cell's gap can inflate them. In 99 chalcogenide cells the electronic constant was a median 6% above that of a method in VASP, and the static one 9%. In this cell, the program warned that the k-points may be too few for this response.", "electronic_dielectric_constant": 11.0, "static_dielectric_constant": 21.0, "mean_born_charges_e": {"Ge": 2.46, "Sb": 3.17, "Se": -1.56, "Te": -0.86}}, "run_times": ["r²SCAN+rVV10 relaxation, perturbation theory with a field and Allen–Feldman sums in our DFT code (100 atoms): 3,152 s on 16 vCPUs (AMD EPYC)."]}